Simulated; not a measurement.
{"capacitor": "A film of polar (Pca2₁) ZrO₂ (001), 8 cation planes thick, at the polar bulk's lattice, between Au(111) electrodes", "model": "It's a periodic stack at 0 K, which starts as one domain with abrupt, coherent interfaces, though the search may move their outermost anions. One slab of the electrode joins the film's top to the next image's bottom, which shorts the capacitor. The cell's area is 80.0 Å², each plane has 6 of the film's cations, and the electrodes are strained onto it. Unless a change is named, the film starts stoichiometric, with each face ending in half of a plane of O, one for each outermost cation. Polarisation is counted from the cubic fluorite's, with every O kept between its two planes of cations.", "method": "Plane-wave PAW DFT in VASP 6.6.1 at 520 eV, with 2 irreducible k-points, Gaussian smearing of 0.15 eV and no spin. For each face the learned potential PET-MAD proposed structures, from a basin-hopping search of the registry and the outermost atoms' places, at one orientation of the electrode. Where it found several low ones, they were ranked by three DFT steps each, in a film of 6 cation planes whose middle was held as in the bulk. The whole stack's atoms and its third cell vector were then relaxed in r²SCAN+rVV10, with PET-MAD proposing the steps. Every other method is a single point on that structure. A barrier is the distance from the Fermi level to the film's band edge, extrapolated to its outermost cations along the straight line of the electrostatic potential at its middle's atoms, whose slope is the field. In a polar (001) fluorite that line is fitted with a tail from each face, which falls to 31% a plane, so its field is the one that the middle would have without the faces' distortions. r²SCAN+rVV10's edges are those of a crystal that repeats the film's middle, on a Γ-centred mesh and without spin–orbit coupling. Each other method's edges are those, moved by its difference from r²SCAN+rVV10 in the bulk. r²SCAN+rVV10, PBEsol, LDA and RPBE, whose gaps are too small, are each self-consistent in the whole stack, as is TASK, whose gap is wider. The values with HSE06's edges keep r²SCAN+rVV10's potential and Fermi level in the stack. The polarisation is the Berry phase of the crystal that repeats the middle, and the displacement field adds the electrons' response to the film's field, by PBEsol's optical permittivity. A layer's offset is null where it lacks a fifth or more of the bulk's anions. A contact is a pair within 1.2 times the sum of its covalent radii, and isn't a bond where anions lie between two metals.", "known_errors": "These ideal interfaces miss our marks against measured ones, which are rough, oxidised and full of defects. Our 52 barriers with HSE06's edges are a mean of 0.6 eV (28%) off, counting three that we couldn't calculate as wholly wrong, and their changes between electrodes 0.47 eV (94%), with 71% of signs right. In GaN the Fermi level always came out too near the valence band, by up to 1.2 eV. In our own tests, HSE06 in the whole stack differed from its edges alone by a mean of 0.15 eV, and by up to 0.7 (25%). An electrode twice as thick moved two stacks' barriers by up to 0.07 eV (3%), and Quantum ESPRESSO matched VASP's PBEsol barriers to a mean of 0.01 eV (under 1%). The barriers' changes on switching also miss our mark. Eight are a mean of 0.7 eV (130%) from measured ones, which is worse than guessing no change. SrRuO₃'s screening length on BaTiO₃ is 2.1 and 3.4 times two measured ones. An electrode twice as thick moved two stacks' changes by 0.05 eV (14 and 10%). Faces of nearly the same energy can have very different barriers, and the search can miss a lower one. Between HfO₂, Hf₀.₅Zr₀.₅O₂ and ZrO₂ on one electrode, beyond the usual shift between those films, 30% of the barriers differed by over 0.25 eV (14% of their mean), and the worst by 2.5 eV, which can reverse the change on switching. So such a difference may come from the face that was found, and not from the film or electrode.", "numerical_checks": "The relaxation took 17 DFT points, and left a largest force of 0.047 eV/Å. With the faces' tails fitted, r²SCAN+rVV10's voltage across the film, as the top's barrier less the bottom's, is 0.20 V, where a plain line gives 0.02. A single point with spin ended with no moment over 0.05 µB. A finer k-mesh moves PBEsol's barriers by up to 0.016 eV (0.4% of its gap), and the voltage across the film from 0.169 to 0.178 V (by 5%).", "the_film's_bulk": {"lattice": "stress-free", "atoms_in_its_cell": 12, "that_cell's_r²SCAN+rVV10_edges_A": [5.269, 5.059, 5.081], "angles_deg": [90.0, 90.0, 90.0], "gaps_eV": {"r²SCAN+rVV10": 4.39, "PBEsol": 3.83, "LDA": 3.79, "RPBE": 3.93, "TASK": 5.1, "HSE06": 5.53}, "the_polar_phase's_r²SCAN+rVV10_polarisation_across_the_film_uC_per_cm2": 54.3, "its_PBEsol_optical_permittivity": 5.43}, "the_electrodes": {"crystal": "fcc Au", "face": "Au(111)", "r²SCAN+rVV10_bulk_a_b_c_A": [4.112, 4.112, 4.112], "principal_strains_to_fit_the_film_percent": [4.6, 4.4], "atomic_planes": 5, "atoms_in_its_first_plane": {"Au": 10}}, "on_switching": {"about": "The downward state is the upward one inverted. Each polarity has its own lowest interfaces, so these include any change in their bonding or registry, which a real electrode may not follow. The effective screening length is ε₀ times the barrier's change over the displacement field's, and is negative where that bonding outweighs the imperfect screening.", "either_electrode": {"electron_barrier_with_the_polarisation_pointing_away_less_towards_it_eV": {"r²SCAN+rVV10": -0.2, "PBEsol": -0.17, "LDA": -0.16, "RPBE": -0.16, "TASK": -0.18, "the_methods_agree_in_sign": "yes", "PBEsol_on_a_finer_k-mesh": -0.18}, "r²SCAN+rVV10_effective_screening_length_A": -0.015}}, "polarised_upwards": {"outcome": "It stays polar, with 104% of the bulk's polarisation across its middle.", "between_the_outermost_cation_planes_A": 17.71, "barriers_at_the_bottom_and_top_eV": {"HSE06's edges on r²SCAN+rVV10's line-up": {"for_electrons": [3.06, 3.26], "for_holes": [2.55, 2.35]}, "r²SCAN+rVV10": {"for_electrons": [2.65, 2.85], "for_holes": [1.82, 1.63]}, "PBEsol": {"for_electrons": [2.37, 2.54], "for_holes": [1.53, 1.37]}, "LDA": {"for_electrons": [2.33, 2.49], "for_holes": [1.53, 1.37]}, "RPBE": {"for_electrons": [2.4, 2.57], "for_holes": [1.61, 1.44]}, "TASK": {"for_electrons": [3.07, 3.26], "for_holes": [2.11, 1.92]}, "PBEsol_on_a_finer_k-mesh": {"for_electrons": [2.38, 2.56], "for_holes": [1.53, 1.35]}}, "upward_field_in_the_film_MV_per_cm": {"r²SCAN+rVV10": 1.1, "PBEsol": 1.0, "LDA": 0.9, "RPBE": 0.9, "TASK": 1.0}, "r²SCAN+rVV10_in_the_middle": {"upward_polarisation_of_its_structure_at_no_field_uC_per_cm2": 56.3, "upward_displacement_field_uC_per_cm2": 56.8, "strain_across_the_film_percent": -0.5}, "r²SCAN+rVV10_cation_planes_from_the_bottom": {"height_A": [0.0, 2.7, 5.25, 7.79, 10.32, 12.84, 15.35, 17.71], "cations'_offset_above_their_layer's_anions_A": [null, 0.37, 0.29, 0.3, 0.31, 0.32, 0.35, null], "that_offset_in_the_bulk_A": [0.29, 0.29, 0.29, 0.29, 0.29, 0.29, 0.29, 0.29], "states_at_the_Fermi_level_per_eV_and_cation": [0.0078, 0.00058, 4e-05, 5.6e-06, 2.4e-05, 0.00026, 0.0021, 0.034], "nearest_phase_of_each_pair_of_neighbouring_layers": ["polar upwards, but distorted", "polar upwards", "polar upwards", "polar upwards", "polar upwards", "polar upwards", "polar upwards, but distorted"], "cations'_mean_Bader_charge_e": [2.62, 2.67, 2.69, 2.69, 2.69, 2.69, 2.68, 2.56]}, "r²SCAN+rVV10_interfaces": {"bottom": {"outermost_cations_to_the_electrode's_first_plane_A": 3.28, "that_plane's_buckling_A": 0.32, "outermost_non-metals'_heights_beyond_those_cations_A": {"O": [1.11, 1.13, 1.13, 1.18, 1.22, 1.23]}, "contacts_from_the_film_to_the_electrode": [{"pair": "O–Au", "per_nm2": 7.5, "shortest_and_mean_A": [2.11, 2.2]}, {"pair": "Zr–Au", "per_nm2": 10.0, "shortest_and_mean_A": [3.5, 3.57]}], "the_film_is_reconstructed_here": "Its atoms under the outermost cations lie up to 1.4 Å from the bulk's sites.", "Bader_charge_of_the_electrode's_nearer_half_e_per_nm2": 1.79, "outermost_non-metals'_mean_Bader_charges_e": {"O": -1.21}, "search": "PET-MAD relaxed 192 structures, and DFT tried 4. In J/m² over the chosen one they had 0.00, 0.01, 0.03, 0.14 in r²SCAN+rVV10, roughly, and 0.00, 0.00, 0.07, 0.13 on PET-MAD."}, "top": {"outermost_cations_to_the_electrode's_first_plane_A": 2.69, "that_plane's_buckling_A": 0.49, "outermost_non-metals'_heights_beyond_those_cations_A": {"O": [0.03, 0.11, 0.14, 0.22, 0.36, 0.41]}, "contacts_from_the_film_to_the_electrode": [{"pair": "Zr–Au", "per_nm2": 22.5, "shortest_and_mean_A": [2.89, 3.25]}], "the_film_is_reconstructed_here": "Its atoms under the outermost cations lie up to 0.5 Å from the bulk's sites.", "Bader_charge_of_the_electrode's_nearer_half_e_per_nm2": -2.39, "outermost_non-metals'_mean_Bader_charges_e": {"O": -1.27}, "search": "PET-MAD relaxed 192 structures, and DFT tried 4. In J/m² over the chosen one they had 0.00, 0.02, 0.08, 0.19 in r²SCAN+rVV10, roughly, and 0.00, 0.01, 0.11, 0.16 on PET-MAD."}}, "r²SCAN+rVV10_structure": {"formula": "O96Zr48Au50", "cell_A": [[5.269, 0.0, 0.0], [0.0, 15.177, 0.0], [-0.096, -3.347, 32.669]], "only_these_atoms_are_printed": "those from 0.7 Å inside the outermost cations' planes to 3.7 Å outside", "atoms_x_y_z_A": "Au 1.06 11.40 -3.41; Au 3.51 9.88 -3.40; Au 3.72 12.65 -3.36; Au 0.84 8.60 -3.36; Au 3.59 6.96 -3.33; Au 1.12 14.24 -3.28; Au 3.72 3.51 -3.23; Au 1.12 5.06 -3.20; Au 3.74 0.56 -3.12; Au 1.06 2.03 -3.10; O 0.94 5.92 -1.23; O 3.58 7.05 -1.22; O 0.87 9.05 -1.18; O 3.73 14.59 -1.13; O 1.11 13.74 -1.13; O 3.54 3.94 -1.11; O 1.17 1.63 -0.44; O 3.83 11.49 -0.37; Zr 1.86 7.47 -0.19; Zr 4.51 5.54 -0.16; Zr 0.08 15.15 -0.04; Zr 2.72 13.15 -0.04; Zr 0.10 10.31 0.18; Zr 2.71 2.75 0.24; Zr 0.18 2.70 17.68; Zr 2.81 5.31 17.68; Zr 2.81 0.26 17.71; Zr 0.18 7.78 17.71; Zr 0.15 12.80 17.73; Zr 2.79 10.40 17.73; O 2.10 7.15 17.73; O 4.70 5.97 17.81; O 4.73 0.87 17.84; O 2.07 2.07 17.92; O 2.06 12.22 18.07; O 4.69 11.00 18.12; Au 5.12 4.25 20.11; Au 2.49 3.87 20.21; Au 1.85 9.31 20.32; Au 4.67 13.97 20.35; Au 4.46 8.16 20.43; Au 2.04 15.00 20.46; Au 1.52 6.49 20.47; Au 4.23 1.63 20.47; Au 1.67 12.21 20.54; Au 4.29 11.01 20.60"}}, "notes_on_the_results": {"doubts": ["In this stack, the top electrode's plane 1, counted from the film, rearranged, with atoms 0.5 Å (rms) from its crystal's sites."]}, "run_times": ["r²SCAN+rVV10 relaxation of the film's bulk crystal in VASP (12 atoms): 608 s on 32 vCPUs (AMD EPYC).", "r²SCAN+rVV10, PBEsol, LDA, RPBE, TASK band edges of the film's bulk crystal in VASP (12 atoms): 92 s on 32 vCPUs (AMD EPYC).", "HSE06 band edges of the film's bulk crystal in VASP (12 atoms): 2,387 s on 32 vCPUs (AMD EPYC).", "r²SCAN+rVV10 Berry phases and PBEsol optical permittivity of the film's bulk crystal in VASP (12 atoms): 736 s on 32 vCPUs (AMD EPYC).", "r²SCAN+rVV10 relaxation of an electrode's bulk crystal in VASP (4 atoms): 206 s on 16 vCPUs (AMD EPYC).", "search for an interface's structure with the learned potential PET-MAD, 2 runs (122 atoms): 492 to 511 s each on 32 vCPUs (Intel Xeon).", "first relaxation of a capacitor with the learned potential PET-MAD, 8 runs (158 to 194 atoms): 17 to 27 s each on 8 vCPUs (AMD EPYC, Intel Xeon).", "r²SCAN+rVV10 relaxation of a capacitor in VASP, with steps from PET-MAD, 9 runs (158 to 194 atoms): 2,187 to 8,215 s each on 32 vCPUs (AMD EPYC, Intel Xeon).", "r²SCAN+rVV10 single point of a capacitor in VASP, with Bader charges by critic2 (194 atoms): 1,920 s on 32 vCPUs (AMD EPYC).", "PBEsol, LDA, RPBE single points of a capacitor in VASP (194 atoms): 2,687 s on 32 vCPUs (AMD EPYC).", "PBEsol single point of a capacitor in VASP (194 atoms): 1,537 s on 32 vCPUs (AMD EPYC).", "r²SCAN+rVV10 single point of a capacitor with spin in VASP (194 atoms): 6,772 s on 32 vCPUs (AMD EPYC).", "TASK single point of a capacitor in VASP (194 atoms): 1,945 s on 32 vCPUs (AMD EPYC).", "r²SCAN+rVV10 band edges and Berry phase of a crystal that repeats the film's middle in VASP (12 atoms): 105 s on 32 vCPUs (AMD EPYC)."]}